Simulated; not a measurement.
{"material": "Fm-3m HfN(100) on Fm-3m Au(100)", "family": "joints between two conductors", "design": {"substrate": "Au", "film": "HfN", "fit": 1}, "method": "One abrupt interface between two stoichiometric slabs in vacuum, at 0 K, with the film strained to the substrate. Indices are on the axes of each space group's standard setting. Each crystal was relaxed beforehand in r²SCAN+rVV10 in VASP. The learned potential PET-MAD ranked its faces and endings, and with D3 chose the arrangement, and but for magnetic metals and some other magnets set the film's thinning and inner displacements and each slab's far face, which DFT holds as they are. r²SCAN+rVV10 in our DFT code (PAW, 480 eV, dipole correction) relaxed up to 6 Å on each side of the interface, and the same atoms of each slab alone, for up to three pairs of endings. The values are those of the pair with the highest work of separation less the cost of its two cuts, which is the potential's less what the bare slabs gain in DFT.", "check_against_measurements": {"summary": "The works were compared with published values for 30 pairs. The 6 pairs of solid elements, whose values rest on estimated surface energies, were 0.27 J/m² off (root mean square), but the 24 of a metal on a carbide, nitride or boride, mostly measured as liquid drops and then raised by 28% (the median by which the solid metals' calculated surface energies exceed their liquids' measured surface tensions), were 1.3 J/m² too high on average, and their differences hardly beat predicting none (1.15 against 1.26 J/m²). The work functions of 41 faces, nearly all of elements, were 0.31 eV off, and 0.11 eV too low on average. Works between other compounds, and the distance, are unchecked. About a fifth of the library was added after this comparison: most of its magnets, ordered alloys and semimetals, every crystal of over 24 atoms, and those with Pr, Nd or a noble gas.", "properties": {"work of separation": {"bar": "missed, with an error in a change of 1.18 J/m², against a bar of 0.45 and 1.44 for predicting no change", "least_change_taken_as_resolved": "1.45 J/m²"}, "contact potential": {"bar": "missed, with an error in a change of 0.41 eV, against a bar of 0.30 and 0.82 for predicting no change", "least_change_taken_as_resolved": "0.45 eV"}}}, "warnings": ["Nothing tests how far the two crystals would react in time, or whether this interface could be grown. Other faces, endings or oxygen contents can give very different values."], "substrate": {"formula": "Au", "space_group": "Fm-3m", "lattice_lengths_A": [4.112, 4.112, 4.112], "face": "(100)", "cells_in_the_ending": 1, "outer_planes_before_relaxing": "Au, Au at 2.1 Å", "bare_work_function_eV": 5.19}, "film": {"formula": "HfN", "space_group": "Fm-3m", "lattice_lengths_A": [4.514, 4.514, 4.514], "face": "(100)", "cells_in_the_ending": 1, "outer_planes_before_relaxing": "HfN, HfN at 2.3 Å", "on_the_relaxed_bare_face": "each element's outermost atom lies at a depth of 0.0 Å for N and 0.2 Å for Hf", "note": "The lattice lengths are the unstrained crystal's, and the bare levels the strained film's.", "bare_work_function_eV": 2.2}, "fit": "4 cells of HfN(100) on 5 of Au(100), with [01-1] along [01-3], in 42.3 Å² and 78 atoms; the film is strained by +1.8% and +1.8% in the plane and −0.4% along its normal", "values": {"work_of_separation_J_per_m2": 2.51, "shortest_distance_across_A": 2.74, "contact_potential_eV": -2.99}, "standard_errors": {}, "definitions": {"work_of_separation_J_per_m2": "The energy to part the interface into two relaxed slabs, with the film still strained.", "shortest_distance_across_A": "The shortest distance between an atom of the substrate and one of the film.", "contact_potential_eV": "The film's work function less the substrate's, on the bare faces that join."}, "search": ["the learned potential PET-MAD, with D3's dispersion, relaxed 32 placings, and has a work of separation of 2.33 J/m² for this one", "HfN ends, before relaxing and in one cell of its face, in HfN, HfN at 2.3 Å"], "other_endings": [], "bonding": "shortest distance across 2.74 Å (Hf–Au, the film's atom first); contacts within 1.17 times their covalent radii and 0.7 Å of both atoms' shortest: Hf–Au 21.3 per nm² at 2.74–3.14 Å", "structure": {"cell_A": [[2.907, 5.815, 0.0], [-5.815, 2.907, 0.0], [0.0, 0.0, 38.4]], "symbols": "Au Au Au Au Au Au Au Au Au Au Au Au Au Au Au Au Au Au Au Au Au Au Au Au Au Au Au Au Au Au Hf N Hf N Hf N Hf N Hf N Hf N Hf N Hf N Hf N Hf N Hf N Hf N Hf N Hf N Hf N Hf N Hf N Hf N Hf N Hf N Hf N Hf N Hf N Hf N", "substrate_atoms": 30, "positions_from_the_learned_potential_A": [[-1.45, 4.35, 7.04], [-2.91, 2.9, 9.08], [-1.45, 4.36, 11.15], [-2.9, 2.91, 13.21], [-1.44, 4.36, 15.28], [-2.83, 2.88, 17.43], [-1.45, 7.26, 7.04], [-2.91, 5.81, 9.08], [-1.45, 7.27, 11.15], [-2.9, 5.82, 13.21], [-1.44, 7.26, 15.27], [-2.93, 5.75, 17.42], [-4.36, 4.35, 7.04], [-2.91, 8.71, 9.08], [-4.35, 4.36, 11.15], [-5.81, 2.91, 13.21], [-4.34, 4.36, 15.27], [-2.9, 8.71, 17.27], [1.46, 4.35, 7.04], [0.0, 2.9, 9.08], [1.46, 4.36, 11.15], [0.01, 2.91, 13.21], [1.45, 4.36, 15.27], [0.05, 2.97, 17.43], [-1.45, 1.45, 7.04], [0.0, 5.81, 9.08], [-1.45, 1.46, 11.15], [0.01, 5.82, 13.21], [-1.44, 1.47, 15.27], [-0.05, 5.86, 17.42], [-0.69, 2.23, 31.17], [-2.87, 1.5, 31.36], [-2.87, 1.5, 29.03], [-0.69, 2.23, 29.05], [-0.69, 2.23, 26.79], [-2.87, 1.5, 26.79], [-2.87, 1.5, 24.55], [-0.69, 2.23, 24.56], [-0.7, 2.25, 22.31], [-2.88, 1.5, 22.21], [-2.88, 1.49, 19.94], [-0.71, 2.2, 20.16], [0.76, 5.14, 31.17], [-1.42, 4.41, 31.36], [-1.42, 4.41, 29.03], [0.76, 5.14, 29.05], [0.76, 5.14, 26.79], [-1.42, 4.41, 26.79], [-1.42, 4.41, 24.55], [0.76, 5.14, 24.56], [0.73, 5.13, 22.31], [-1.42, 4.41, 22.18], [-1.43, 4.4, 19.73], [0.79, 5.12, 20.16], [-3.6, 3.68, 31.17], [-5.78, 2.96, 31.36], [-5.78, 2.96, 29.03], [-3.6, 3.68, 29.05], [-3.6, 3.69, 26.79], [-5.78, 2.96, 26.79], [-5.78, 2.96, 24.55], [-3.6, 3.68, 24.56], [-3.58, 3.69, 22.31], [-5.78, 2.96, 22.23], [-5.77, 2.96, 20.0], [-3.64, 3.69, 20.16], [-2.14, 6.59, 31.17], [-4.32, 5.86, 31.36], [-4.33, 5.87, 29.03], [-2.14, 6.59, 29.05], [-2.15, 6.59, 26.79], [-4.33, 5.87, 26.79], [-4.33, 5.86, 24.54], [-2.15, 6.59, 24.56], [-2.14, 6.57, 22.31], [-4.33, 5.86, 22.21], [-4.33, 5.87, 19.94], [-2.14, 6.62, 20.16]], "relaxed_positions_A": [[-1.45, 4.35, 7.04], [-2.91, 2.9, 9.08], [-1.45, 4.36, 11.15], [-2.9, 2.92, 13.2], [-1.44, 4.37, 15.25], [-2.83, 2.89, 17.39], [-1.45, 7.26, 7.04], [-2.91, 5.81, 9.08], [-1.45, 7.27, 11.15], [-2.89, 5.83, 13.2], [-1.44, 7.27, 15.25], [-2.92, 5.77, 17.39], [-4.36, 4.35, 7.04], [-2.91, 8.71, 9.08], [-4.35, 4.36, 11.15], [-5.81, 2.91, 13.21], [-4.34, 4.38, 15.25], [-2.89, 8.74, 17.24], [1.46, 4.35, 7.04], [0.0, 2.9, 9.08], [1.46, 4.36, 11.15], [0.0, 2.91, 13.2], [1.46, 4.37, 15.25], [0.05, 2.98, 17.39], [-1.45, 1.45, 7.04], [0.0, 5.81, 9.08], [-1.45, 1.46, 11.15], [0.01, 5.82, 13.2], [-1.45, 1.47, 15.25], [-0.05, 5.86, 17.39], [-0.7, 2.22, 31.13], [-2.88, 1.5, 31.31], [-2.88, 1.5, 28.98], [-0.7, 2.22, 29.01], [-0.7, 2.22, 26.74], [-2.88, 1.5, 26.74], [-2.88, 1.5, 24.47], [-0.7, 2.22, 24.54], [-0.7, 2.25, 22.28], [-2.88, 1.5, 22.16], [-2.88, 1.49, 19.93], [-0.72, 2.19, 20.12], [0.76, 5.13, 31.13], [-1.42, 4.4, 31.31], [-1.42, 4.4, 28.98], [0.76, 5.13, 29.01], [0.76, 5.13, 26.74], [-1.42, 4.4, 26.74], [-1.42, 4.4, 24.48], [0.76, 5.13, 24.54], [0.73, 5.13, 22.28], [-1.43, 4.4, 22.1], [-1.43, 4.4, 19.76], [0.79, 5.11, 20.12], [-3.6, 3.68, 31.13], [-5.78, 2.95, 31.31], [-5.78, 2.95, 28.98], [-3.6, 3.68, 29.01], [-3.6, 3.68, 26.74], [-5.79, 2.95, 26.74], [-5.79, 2.95, 24.48], [-3.61, 3.68, 24.54], [-3.58, 3.68, 22.28], [-5.79, 2.95, 22.19], [-5.78, 2.95, 19.98], [-3.64, 3.69, 20.12], [-2.15, 6.58, 31.13], [-4.33, 5.86, 31.31], [-4.33, 5.86, 28.98], [-2.15, 6.58, 29.01], [-2.15, 6.58, 26.74], [-4.33, 5.86, 26.74], [-4.33, 5.86, 24.47], [-2.15, 6.59, 24.54], [-2.15, 6.56, 22.28], [-4.33, 5.86, 22.16], [-4.33, 5.86, 19.93], [-2.14, 6.62, 20.12]], "largest_force_eV_per_A": 0.041}, "run_times": ["structure search with the learned potential PET-MAD and D3 (78 atoms): 83 s on 16 vCPUs (AMD EPYC).", "r²SCAN+rVV10 relaxation of a slab in our DFT code, 3 runs (30 to 78 atoms): 52 to 403 s each on 16 vCPUs (AMD EPYC).", "r²SCAN+rVV10 single point of a slab in our DFT code, 3 runs (30 to 78 atoms): 28 to 287 s each on 16 vCPUs (AMD EPYC, Intel Xeon)."]}